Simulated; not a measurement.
{"formula": "MgCd2Se2S", "space_group": "Cmc2_1", "property": "point defect", "of": {"defect": "Mg vacancy"}, "method": {"name": "HSE06 supercell at one k-point, with the atoms held where r²SCAN+rVV10 left them after a search in PBEsol, and corrected for its size", "program": "VASP 6.6.1, with our DFT code for the band gap and the permittivities, and pydefect 0.10.1 for the correction", "known_error": "This sort of defect wasn't checked systematically, but donors' levels deeper than 0.1 eV were 0.3 eV from measured ones on average, and anion vacancies' 0.5 eV; it binds localised holes less deeply than our study in r²SCAN, by up to 2 eV in the widest gaps."}, "notes": ["Charges from +4 to −2 were calculated, in a supercell of 48 atoms whose images lie 10.0 Å apart. There, at one mean-value k-point, away from Γ, VASP relaxed 43 defect structures with PBEsol, and then, with r²SCAN+rVV10, the best at each charge that the defect held. A relaxation stops, often at its first step in the second functional, once it is predicted to gain under 4 meV more in the first or 8 meV in the second, and that gain is counted. One that runs out of steps may have up to 50 meV left. The size correction (after Kumagai and Oba) uses a static permittivity of 8.1 to 8.7 by axis.", "The remaining notes are on the crystal's structure and ground state.", "The gap in r²SCAN+rVV10 is typically 20 to 30% too narrow, by our tests."], "caution": "Some of these results are doubtful; see the notes after them.", "structure": {"cell": {"a": 12.679, "b": 7.286, "c": 6.844}, "sites": [["Mg", "4a", 0, 0.153, 0], ["Cd", "8b", 0.1608, 0.3266, 0.4818], ["Se", "8b", 0.1607, 0.327, 0.869], ["S", "4a", 0, 0.1538, 0.3571]], "relaxed_in": "r²SCAN+rVV10", "starting_structure": "a calculated one from the Alexandria database"}, "values": {"host_band_gap_eV": 2.46, "stable_charges": [2, 0, -2], "transition_levels": [{"charges": "+2/0", "above_valence_band_eV": 0.83, "below_conduction_band_eV": 1.63}, {"charges": "0/-2", "above_valence_band_eV": 1.19, "below_conduction_band_eV": 1.27}]}, "ground_state": {"method": "r²SCAN+rVV10", "program": "our DFT code", "energy_above_hull_meV_per_atom": 42, "magnetic_order": "none"}, "notes_on_the_results": {"notes": ["VASP then ran HSE06 on seven of the defect's structures and on the perfect cell, with the atoms held. Those are the states that were stable in r²SCAN or might become so, and the hybrid hasn't tested any other charge. The valence-band top is the perfect cell's highest level, moved by r²SCAN's step from its k-point to the true top, and the gap of 2.5 eV is HSE06's by our DFT code.", "As the Fermi level rises through the gap, the defect's charge goes from +2 to 0, then −2. (+2/0) lies 0.83 eV above the valence-band top and 1.63 eV below the conduction-band bottom. It takes more than one electron at once (negative U), and there the charge +1 lies 0.40 eV higher. (0/−2) lies 1.19 eV above the valence-band top and 1.27 eV below the conduction-band bottom. It takes more than one electron at once (negative U), and there the charge −1 lies 0.12 eV higher.", "Counting from the valence-band top, the study from r²SCAN+rVV10's energies, in the same gap, has (+2/0) at 0.71 eV; (0/−1) unsettled at 0.72 eV; (−1/−2) at 1.36 eV. That study's energy at a charge of −1 isn't plain r²SCAN's, whose self-interaction tends to spread a carrier. The trapped hole's energy is taken from its orbital, as calculated in the same structure without that carrier.", "At a charge of −2, its 2 nearest S (at first 2.44 Å away) move about 0.05 Å inwards, and its 2 nearest Se (at first 2.56 Å away) move about 0.25 Å inwards. At a charge of 0, its 2 nearest S (at first 2.44 Å away) move about 0.1 Å inwards, and its 2 nearest Se (at first 2.56 Å away) move about 0.6 Å inwards, and two Se have formed a bond of 2.42 Å. At a charge of +2, one Se atom nearby moves 3.1 Å, into the empty site, and then has 2 S at 2.48 Å and 1 Se at 2.54 Å.", "With self-interaction taken out, the study in r²SCAN traps a hole 1.36 eV from the valence-band top, at a charge of −1. Methods can differ by half an eV or more on such a carrier, even on one structure.", "At a charge of 0 at least one starting structure didn't settle, or rearranged the whole cell, and is left out. At a charge of 0 or above, the vacancy's holes can bond the anions around it in many ways. So further starting structures brought those anions together, or moved one towards the empty site. The most promising new structures, if any, were also relaxed in r²SCAN+rVV10, and count where it finds them clearly lower. A still lower one isn't ruled out.", "At a charge of +2 it has in effect become Se on Mg's site beside a vacancy of Se. No barrier to that change was calculated, so a plain vacancy may persist, with other levels. Only the nearest neighbours are listed, so longer bonds may be left out.", "HSE06 often makes so wide a gap too narrow, by a few tenths of an eV or, in the widest, by over 2 eV, so levels may lie further from one edge or both than is given, and one just inside the true gap may be missed."]}, "run_times": {"this_property": ["Our DFT code, r²SCAN single point, 2 runs (12 atoms): 14 s (36 k-points) and 30 s (120 k-points) on 4 vCPUs (AMD EPYC).", "Our DFT code, r²SCAN single point with band energies, 2 runs (12 atoms, 36 k-points): 13 s (bands at 4 k-points) and 38 s (bands at 55 k-points) on 4 vCPUs (AMD EPYC).", "Our DFT code, HSE06 single point with band energies (12 atoms, 36 k-points, bands at 1 k-point): 86 s on 16 vCPUs (AMD EPYC).", "Our DFT code, r²SCAN single point with band energies (12 atoms, 64 k-points, bands at 4 k-points): 12 s on 4 vCPUs (AMD EPYC 9R45).", "Our DFT code, r²SCAN DFPT Γ-point phonons, permittivity and Born charges with their ground state (12 atoms, 60 k-points, 5×5×5 k-mesh for the density and further k-points of its own for the field's response): 7.2 min on 4 vCPUs (Intel Xeon 6975P-C).", "pydefect, finite-size charge corrections, 54 runs: 2 to 3 s each on 4 vCPUs (AMD EPYC), summing to 2.1 min.", "Its runs, timed or not, include those on the perfect crystal, and the semilocal search for the defect's structures."]}}